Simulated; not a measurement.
{"formula": "MnFe2Sb2(PO4)6", "space_group": "R-3", "property": "orbital make-up of the electronic states", "method": {"name": "r²SCAN+U (U = 1.7 eV on Mn and 2.5 eV on Fe), with Löwdin's projections of the states", "program": "our DFT code", "known_error": "In our tests on eleven compounds of Cr to Ni, VASP's U, which acts on other orbitals than our DFT code's, gave the d states 1 to 9 points more of the valence edge, in one made the lowest empty state another band's, and moved the d states' centre up by up to 0.4 eV and the anion's p down by up to 0.6 in the five where those were compared, while another choice of orbitals often changes a share by 10 to 60% of itself."}, "notes": ["Our DFT code projects the states on free atoms' orbitals, made orthogonal by Löwdin's method, and our own script averages over energy, so counts and shares are approximate.", "A shell's centre is the mean energy of the middle 80% of its filled states, over all its element's atoms, and its marks are the means around their 10% and 90% points. Its count includes its share of the bonds, so a formally empty shell has one too.", "What a shell has below the lowest energy that is counted, as in the 2s bands of N, O and F, is left out, so its count can be short.", "Energies are from the valence-band top, and states are counted down to −12 eV, or −17 for Sb 5s. A shell may have gaps between its marks, so its centre is a mean and needn't be a level. Weight in a distant band can pull a mark far out, and the centre too.", "The U lowers the filled states of the shell that it acts on and raises the empty ones, so these figures depend on its size.", "The shares of the highest filled and the lowest empty state are means over any states that are degenerate with them. Those within 0.3 eV can differ, since a flatter band nearby can outweigh that state.", "The rest of the states lies in shells that aren't named, such as most elements' outer s, or in no orbital, as between the atoms. Most metals' empty p shells aren't projected on, so their neighbours' counts and shares take in part of that weight.", "These states are calculated without spin–orbit coupling, which would split Sb 5p.", "The remaining notes are on the crystal's structure and ground state.", "In our tests on oxides, the gap in r²SCAN with a U missed measured ones by 0.5 eV on average, and was about as often too wide as too narrow.", "r²SCAN+U can choose the wrong magnetic order, or give one to a crystal that really has none."], "values": {"filled_shells": {"Mn 3d": {"electrons_per_atom": 5.1, "centre_eV": -1.98, "lower_mark_eV": -3.9, "upper_mark_eV": -0.3}, "Fe 3d": {"electrons_per_atom": 5.6, "centre_eV": -5.74, "lower_mark_eV": -7.6, "upper_mark_eV": -1.9}, "Sb 5s": {"electrons_per_atom": 0.6, "centre_eV": -10.47, "lower_mark_eV": -11.4, "upper_mark_eV": -4.8}, "Sb 5p": {"electrons_per_atom": 1.1, "centre_eV": -7.18, "lower_mark_eV": -9.2, "upper_mark_eV": -3.1}, "P 3p": {"electrons_per_atom": 1.0, "centre_eV": -5.42, "lower_mark_eV": -7.9, "upper_mark_eV": -2.5}, "O 2p": {"electrons_per_atom": 5.1, "centre_eV": -3.13, "lower_mark_eV": -7.4, "upper_mark_eV": -0.7}}, "shares_within_0.3_eV_of_the_valence_band_top_percent": {"O 2p": 69, "Mn 3d": 25, "Fe 3d": 3, "P 3p": 1, "the rest": 3}, "shares_within_0.3_eV_of_the_conduction_band_bottom_percent": {"Fe 3d": 90, "O 2p": 7, "P 3p": 1, "the rest": 2}, "shares_of_the_highest_filled_state_percent": {"O 2p": 68, "Mn 3d": 28, "P 3p": 1, "the rest": 2}, "shares_of_the_lowest_empty_state_percent": {"Fe 3d": 88, "O 2p": 6, "Sb 5s": 2, "P 3p": 1, "the rest": 3}, "other_spins_edge_below_the_valence_band_top_eV": 0.24, "other_spins_edge_above_the_conduction_band_bottom_eV": 1.3, "top_and_bottom_have_opposite_spins": false}, "structure": {"cell": {"a": 8.367, "c": 21.799}, "sites": [["Mn", "3a", 0, 0, 0], ["Fe", "6c", 0, 0, 0.1461], ["Sb", "6c", 0, 0, 0.3545], ["P", "18f", 0.0067, 0.2943, 0.7492], ["O", "18f", 0.0016, 0.2002, 0.8084], ["O", "18f", 0.026, 0.191, 0.0804], ["O", "18f", 0.0744, 0.2206, 0.6953], ["O", "18f", 0.0799, 0.2194, 0.405]], "relaxed_in": "r²SCAN+U (U = 1.7 eV on Mn and 2.5 eV on Fe)", "starting_structure": "a calculated one from the Materials Project"}, "ground_state": {"method": "r²SCAN+U", "program": "our DFT code", "energy_above_hull_meV_per_atom": 0, "magnetic_order": "ferrimagnetic"}, "run_times": {"this_property": ["Our DFT code, r²SCAN+U single point with density of states (35 atoms, 4×4×4 k-mesh, 8×8×8 k-mesh for the density of states, spin-polarised): 1.9 min on 16 vCPUs (AMD EPYC)."]}}